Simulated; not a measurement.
{"formula": "La6Zn5Bi", "space_group": "Cmmm", "property": "electric field gradients and quadrupole couplings", "method": {"name": "r²SCAN", "program": "dft", "known_error": "In our tests on 74 crystals, 83 quadrupole couplings of various elements lay typically 10% from the measured ones, and within 25% four times in five, though small ones can be far off."}, "notes": ["The gradients are for atoms at rest. Vzz is the tensor's principal value of largest size. A coupling is the size of eQVzz/h, for the isotope's tabulated quadrupole moment Q (Stone, IAEA, INDC(NDS)-0833, 2021, and for Bi arXiv:2503.19488). A site's number counts its element's sites in the structure's order. The gradients are calculated with harder PAW data than usual, which can change the gradients at elements other than Bi by about a tenth.", "Spin–orbit coupling is left out, which can move the gradients at and beside Bi. In our tests it moved some heavy elements' by next to nothing, and Bi's in Bi₂Se₃ by over half."], "caution": "Some of these results are doubtful; see the notes after them.", "structure": {"cell": {"a": 5.371, "b": 16.333, "c": 7.594}, "sites": [["La", "4k", 0, 0, 0.2398], ["La", "8n", 0, 0.3291, 0.2346], ["Zn", "2b", 0.5, 0, 0], ["Zn", "4i", 0, 0.1627, 0], ["Zn", "4j", 0, 0.1817, 0.5], ["Bi", "2c", 0.5, 0, 0.5]], "relaxed_in": "r²SCAN", "starting_structure": "a calculated one from the Alexandria database"}, "values": {"sites": {"La1": {"Vzz_1e21_V_per_m2": -2.0, "asymmetry": 0.14, "isotope": "139La", "quadrupole_coupling_size_MHz": 9.95, "highest_NQR_line_MHz": 2.13}, "La2": {"Vzz_1e21_V_per_m2": 2.12, "asymmetry": 0.84, "isotope": "139La", "quadrupole_coupling_size_MHz": 10.5, "highest_NQR_line_MHz": 2.09}, "Zn1": {"Vzz_1e21_V_per_m2": 4.41, "asymmetry": 0.38, "isotope": "67Zn", "quadrupole_coupling_size_MHz": 13.0, "highest_NQR_line_MHz": 3.8}, "Zn2": {"Vzz_1e21_V_per_m2": -2.01, "asymmetry": 0.59, "isotope": "67Zn", "quadrupole_coupling_size_MHz": 5.94, "highest_NQR_line_MHz": 1.68}, "Zn3": {"Vzz_1e21_V_per_m2": -1.53, "asymmetry": 0.71, "isotope": "67Zn", "quadrupole_coupling_size_MHz": 4.5, "highest_NQR_line_MHz": 1.25}, "Bi": {"Vzz_1e21_V_per_m2": -13.3, "asymmetry": 0.44, "Vzz_axis": "along a", "isotope": "209Bi", "quadrupole_coupling_size_MHz": 135, "highest_NQR_line_MHz": 22.2}}}, "ground_state": {"method": "r²SCAN", "program": "dft", "energy_above_hull_meV_per_atom": 54, "magnetic_order": "none"}, "notes_on_the_results": {"notes": ["By Löwdin's projections, Bi's p orbital along the axis of Vzz holds 1.28 electrons, and the two across it 1.25 each on average. These counts move charge from anions to cations, so they compare only between sites with like neighbours, and to about 0.03 electron. In our tests an imbalance of under 0.2 electron followed the gradient poorly.", "At La1, La2, Zn1, Zn2 and Zn3, a coarser mesh of k-points may change the gradient by up to a quarter, or by 0.04 × 10²¹ V/m² where it is small.", "Where the asymmetry is near 1, Vzz's sign and axis say little."]}, "run_times": {"this_property": ["r²SCAN single point with electric field gradients, 2 runs (12 atoms, 800 eV cutoff): 47 s (270 k-points) and 79 s (560 k-points) on 16 vCPUs (AMD EPYC).", "r²SCAN single point (12 atoms, 270 k-points): 20 s on 16 vCPUs (AMD EPYC).", "Together these used 39 vCPU-minutes."]}}